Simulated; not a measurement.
{"formula": "TlErCdCl6", "space_group": "P-31c", "property": "band gap", "method": {"name": "HSE06, without phonons or spin–orbit coupling, but for the values that name the coupling", "program": "our DFT code"}, "notes": ["Real 4f levels can lie within the gap, and absorb light below it.", "In our tests on five halides of Tl or Pb, HSE06's gap with the coupling was 0.4 to 1.0 eV narrower than the measured one.", "The remaining notes are on the crystal's structure and ground state.", "Er is calculated as trivalent, with its 4f electrons held in the core, so their moment and levels are left out. Its PAW file is pslibrary's, regenerated with an added f projector that was set by agreement with VASP.", "The ground state's values with spin–orbit coupling are our DFT code's without it, plus the changes that VASP finds in r²SCAN, since our DFT code can't add it with our PAW files that hold 4f electrons in the core."], "structure": {"cell": {"a": 6.83, "c": 13.353}, "sites": [["Tl", "2b", 0, 0, 0], ["Er", "2c", "1/3", "2/3", 0.25], ["Cd", "2d", "2/3", "1/3", 0.25], ["Cl", "12i", 0.0021, 0.3775, 0.1369]], "relaxed_in": "r²SCAN+rVV10", "starting_structure": "a calculated one from the Alexandria database"}, "values": {"band_gap_eV": 4.7, "gap_type": "direct", "valence_top_at": "Γ", "conduction_bottom_at": "Γ", "least_direct_gap_eV": 4.7, "band_gap_with_spin_orbit_eV": 4.65, "least_direct_gap_with_spin_orbit_eV": 4.65}, "ground_state": {"method": "r²SCAN+rVV10", "program": "our DFT code", "energy_above_hull_meV_per_atom": 29, "band_gap_eV": 4.05, "band_gap_with_spin_orbit_eV": 4.0, "magnetic_order_without_4f_moments": "none"}, "notes_on_the_results": {"notes": ["The gap with spin–orbit coupling is HSE06's, less the 0.05 eV that the coupling takes from the gap in VASP's r²SCAN on this structure. That is only an estimate. The least direct gap with it is estimated in the same way. The coupling can't be added in our DFT code, since our PAW files with 4f electrons in the core are only scalar-relativistic."], "on_the_method": {"known_error": "In our tests on ten ionic halides to which it gave 4 to 6 eV, HSE06 was 1.1 to 2.6 eV narrower than the measured band gap."}}, "run_times": {"this_property": ["Our DFT code, HSE06 single point with band energies (18 atoms, 12 k-points, bands at 3 k-points): 2.2 min on 16 vCPUs (Intel Xeon)."]}}